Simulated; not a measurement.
{"formula": "Zr11Sb18", "space_group": "I-42d", "property": "optical response and colour of a metal", "method": {"name": "r²SCAN", "program": "dft", "known_error": "In our tests on 21 metals, its reflectance near 633 nm missed the measured one by 4 percentage points in the median, but by 19 to 28 in copper, TiN and AuAl₂, and in an earlier test by 38 in VN."}, "notes": ["The spectrum is that of independent particles, without local fields or spin–orbit coupling. The free electrons' damping isn't calculated, but taken as 0.1 eV. The transitions between bands are smeared by 0.1 eV, and their lifetimes, which would smooth peaks and dips, are left out.", "A reflectance is a flat surface's at normal incidence, and the colour is that of its mirror reflection in daylight. They and ε are means over polarisations. The film is free-standing and has that mean ε, and the sunlight is AM1.5G. The sphere is far smaller than the wavelength, and a value for a range is a mean over photon energy. The dip is the lowest clear local minimum from 390 to 750 nm, and its place is only rough.", "The lowest plasmon is taken as the first energy at which ε₁ rises through zero with an ε₂ under 2, or under 5 if that zero is sharp. The strongest peak of energy loss can lie far higher. Over 8 eV ε₁ often grazes zero, so the plasmon can be many eV wide, and another zero could have counted. Its energy hasn't been tested against measurement."], "structure": {"cell": {"a": 6.823, "c": 60.42}, "sites": [["Zr", "4a", 0, 0, 0], ["Zr", "8c", 0, 0, 0.0889], ["Zr", "8c", 0, 0, 0.1834], ["Zr", "8c", 0, 0, 0.2739], ["Zr", "8c", 0, 0, 0.363], ["Zr", "8c", 0, 0, 0.452], ["Sb", "8d", 0.1596, 0.25, 0.125], ["Sb", "16e", 0.1544, 0.2039, 0.4039], ["Sb", "16e", 0.1565, 0.7249, 0.4849], ["Sb", "16e", 0.1576, 0.6806, 0.2077], ["Sb", "16e", 0.1608, 0.1674, 0.6808]], "relaxed_in": "r²SCAN", "starting_structure": "a measured one from the Crystallography Open Database"}, "values": {"unscreened_plasma_energy_of_free_electrons_eV": 2.42, "least_unscreened_plasma_energy_over_polarisations_eV": 0.9, "polarisation_of_plasmon_and_onset": "across c", "lowest_plasmon_eV": 16.83, "interband_onset_eV": null, "reflectance_percent": {"450 nm": 50, "550 nm": 49, "633 nm": 47, "650 nm": 47}, "permittivity_at_633_nm": {"ε1": 9.0, "ε2": 18}, "dip_in_reflectance": {"wavelength_nm": 650, "reflectance_percent": 47}, "interband_ε2": {"0.5 eV": 63, "0.75 eV": 41, "1 eV": 30, "1.25 eV": 20, "1.5 eV": 19, "2 eV": 19, "3 eV": 19, "5 eV": 12}, "colour_CIELAB": {"L*": 75, "a*": -1, "b*": -1, "C*": 1}, "sunlight_absorbed_by_an_opaque_piece_percent": 47, "daylight_through_a_10_nm_film_percent": 22, "width_of_hyperbolic_range_eV": 0.0, "absorption_of_a_small_sphere_in_water_um2_per_um3": {"400 to 700 nm": 11, "700 to 1350 nm": 5.8}, "mean_interband_ε2_from_800_to_2500_nm": 32}, "ground_state": {"method": "r²SCAN", "program": "dft", "energy_above_hull_meV_per_atom": 23, "magnetic_order": "none"}, "notes_on_the_results": {"notes": ["The free electrons' plasma energy is 2.42 eV (2.9 across c and 0.9 along c). The plasmon is given for light polarised across c, where the crystal conducts best. That polarisation's ε₁ first rises through zero at 1.27 eV, but with an ε₂ of 16 that is too damped to count as a plasmon. The lowest zero that is sharp, or has little loss, is the plasmon at 16.83 eV.", "For light polarised across c, the ε₂ of the transitions between bands is already over 1 at 0.3 eV, the lowest energy that is looked at, so no onset is given. A clear window, in which it stays under 1 just above the plasmon, is looked for only where the plasmon lies under 5 eV.", "At 633 nm, depending on the polarisation, it reflects 46% across c and 51% along c, a contrast of 5 points.", "The absorption of a small sphere of it in water has no strong, clear peak between 0.5 and 5 eV, but rises to 44 μm² per μm³ by 5 eV. The sphere's plasmon needs ε₁ near −3.5 and a small ε₂.", "From 0.3 eV, the lowest energy that is looked at, to 1.27 eV, ε₁ is negative for one polarisation and positive for another, and that is the widest of several such stretches. But to count as hyperbolic it has to be larger in size than ε₂ in both, and no such range is 0.05 eV wide. Within that stretch it comes nearest at 1.04 eV, where ε is −9.7 + 25i across c and 14 + 34i along c."]}, "run_times": {"this_property": ["r²SCAN single point with independent-particle optics (58 atoms, 49 k-points, 901 bands, k·p interpolation between the k-points): 12 min on 16 vCPUs (Intel Xeon)."]}}